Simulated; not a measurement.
{"formula": "Ca2TeBr2", "space_group": "P-3m1", "property": "band gap", "method": {"name": "HSE06, without phonons or spin–orbit coupling, but for the values that name the coupling", "program": "dft", "known_error": "In our tests on 150 semiconductors to which it gave 1 to 4 eV, HSE06 missed the measured gap by 0.3 eV on average, and was up to about 1 eV too narrow in ionic ones."}, "notes": ["The change that spin–orbit coupling makes to the gap is from HSE06 made self-consistent with it.", "In our tests on 16 gaps under 4 eV, HSE06 with the coupling was 0.2 eV narrower than measured on average, and it can be 1 eV narrower in an ionic crystal."], "structure": {"cell": {"a": 4.376, "c": 9.704}, "sites": [["Ca", "2d", "1/3", "2/3", 0.1945], ["Te", "1a", 0, 0, 0], ["Br", "2d", "1/3", "2/3", 0.6552]], "relaxed_in": "r²SCAN+rVV10", "starting_structure": "a calculated one from the Alexandria database"}, "values": {"band_gap_eV": 3.39, "gap_type": "indirect", "valence_top_at": "Γ", "conduction_bottom_at": "M", "least_direct_gap_eV": 4.08, "least_direct_gap_at": "Γ", "band_gap_with_spin_orbit_eV": 3.12, "least_direct_gap_with_spin_orbit_eV": 3.8}, "ground_state": {"method": "r²SCAN+rVV10", "program": "dft", "energy_above_hull_meV_per_atom": 11, "band_gap_eV": 2.89, "band_gap_with_spin_orbit_eV": 2.64, "magnetic_order": "none"}, "run_times": {"this_property": ["HSE06 single point with band energies (5 atoms, 81 k-points, bands at 3 k-points): 13 s on 16 vCPUs (Intel Xeon).", "HSE06 single point (5 atoms, 36 k-points): 9 s on 16 vCPUs (Intel Xeon).", "HSE06+SOC single point (5 atoms, 36 k-points): 35 s on 16 vCPUs (Intel Xeon).", "Together these used 15 vCPU-minutes."]}}